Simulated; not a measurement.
{"formula": "La2Ir2Sn", "space_group": "Immm", "property": "orbital make-up of the electronic states", "method": {"name": "r²SCAN, with Löwdin's projections of the states", "program": "our DFT code", "known_error": "In our tests on 61 crystals, our DFT code and VASP agreed within 0.05 eV on a centre and 1 point on a share nine times in ten, but another choice of orbitals often changes a share by 10 to 60% of itself, and typically moves a centre by 0.1 eV, or by 0.3 for an early metal's d and 0.7 for a metal's p."}, "notes": ["Our DFT code projects the states on free atoms' orbitals, made orthogonal by Löwdin's method, and our own script averages over energy, so counts and shares are approximate.", "A shell's centre is the mean energy of the middle 80% of its filled states, over all its element's atoms, and its marks are the means around their 10% and 90% points. Its count includes its share of the bonds, so a formally empty shell has one too.", "Energies are from the Fermi level, and states are counted down to −12 eV, or −17 for La 5d, Sn 5s and Sn 5p. A shell may have gaps between its marks, so its centre is a mean and needn't be a level. Weight in a distant band can pull a mark far out, and the centre too.", "Densities of states are of both spins, and are converged to about 5%, except beside narrow peaks and in dips. Those at the Fermi level are averaged over about 0.1 eV, so beside a steep edge they take in its tail.", "The rest of the states lies in shells that aren't named, such as most elements' outer s, or in no orbital, as between the atoms. Most metals' empty p shells aren't projected on, so their neighbours' counts and shares take in part of that weight.", "The d shell of La is wide enough to take in part of the neighbours' states, so its weight in the filled states and at the Fermi level can be too high.", "The f shell of La is empty in the free atom, so its count is mixed in from other states, and its weight in the filled states and at the Fermi level depends much on the projection.", "These states are calculated without spin–orbit coupling, which would split Ir 5d and Sn 5p."], "structure": {"cell": {"a": 4.47, "b": 5.961, "c": 8.933}, "sites": [["La", "4i", 0, 0, 0.2925], ["Ir", "4g", 0, 0.2835, 0], ["Sn", "2b", 0, 0.5, 0.5]], "relaxed_in": "r²SCAN", "starting_structure": "a guess, made by putting other elements into a known structure and scaling its cell"}, "values": {"filled_shells": {"La 5d": {"electrons_per_atom": 2.1, "centre_eV": -2.58, "lower_mark_eV": -5.7, "upper_mark_eV": -0.4}, "La 4f": {"electrons_per_atom": 0.2, "centre_eV": -1.84, "lower_mark_eV": -3.7, "upper_mark_eV": -0.2}, "Ir 5d": {"electrons_per_atom": 8.0, "centre_eV": -2.51, "lower_mark_eV": -3.9, "upper_mark_eV": -0.9}, "Sn 5s": {"electrons_per_atom": 1.3, "centre_eV": -7.84, "lower_mark_eV": -8.5, "upper_mark_eV": -3.5}, "Sn 5p": {"electrons_per_atom": 2.7, "centre_eV": -2.78, "lower_mark_eV": -5.0, "upper_mark_eV": -0.4}}, "states_at_the_fermi_level_per_eV_per_atom": 0.72, "mean_states_per_eV_per_atom_in_ranges_from_the_fermi_level": {"−1.5 to 0 eV": 0.76, "−0.3 to 0 eV": 0.92, "0 to 0.3 eV": 0.69, "0 to 1.5 eV": 0.74}, "shares_at_the_fermi_level_percent": {"Ir 5d": 38, "La 5d": 29, "Sn 5p": 19, "La 4f": 5, "Sn 5s": 1, "the rest": 8}, "states_at_the_fermi_level_per_eV_per_atom_of_its_element": {"La 5d": 0.52, "La 4f": 0.092, "Ir 5d": 0.69, "Sn 5s": 0.047, "Sn 5p": 0.68}}, "ground_state": {"method": "r²SCAN", "program": "our DFT code", "energy_above_hull_meV_per_atom": 58, "magnetic_order": "none"}, "notes_on_the_results": {"notes": ["Within 1.5 eV of the Fermi level the density of states, per eV and atom and averaged over about 0.1 eV, is highest (1.03) at −1.15 eV. Within 1.5 eV of the Fermi level it is lowest (0.52) at −0.60 eV.", "The remaining notes are on the crystal's structure and ground state.", "The crystal lies 58 meV per atom above another structure of this formula, one from OQMD in space group C2/c."]}, "run_times": {"this_property": ["Our DFT code, r²SCAN single point with density of states (5 atoms, 10×10×10 k-mesh, 18×18×18 k-mesh for the density of states): 19 s on 16 vCPUs (AMD EPYC)."]}}